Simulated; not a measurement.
{"formula": "CaYCuTe3", "space_group": "Cmcm", "property": "effective masses", "method": {"name": "r²SCAN+rVV10 without spin–orbit coupling or phonons, as the bare bands' conductivity masses, averaged over each edge's carriers at 300 K", "program": "The DFT code and BoltzTraP2 26.3.1", "known_error": "In our tests against HSE06 with spin–orbit coupling, r²SCAN's mean masses were 8% off for the electrons of 12 semiconductors and 13% off for the holes of nine, which were mostly too light."}, "notes": ["A carrier's mass is the harmonic mean over directions.", "The distance to the next band is the least at one k-point, among the states within 0.1 eV of the edge.", "Spin–orbit coupling on its heavy atoms can change the masses markedly.", "Coordinates of k are in the reciprocal axes of the conventional cell.", "The remaining notes are on the crystal's structure and ground state.", "r²SCAN+rVV10 puts Cu's and Ag's filled d levels too high, so such a compound's gap is typically 0.6 to 1.1 eV too narrow, and can close.", "With spin–orbit coupling a gap in r²SCAN+rVV10 is usually too narrow, so it needn't be nearer the real one than the gap without."], "values": {"electron_mass_mₑ": 0.61, "electron_masses_by_direction_mₑ": {"along a": 0.3, "along c": 1.1, "along b": 1.4}, "electron_density_of_states_mass_mₑ": 0.88, "effective_density_of_conduction_states_at_300_K_per_cm3": 2.1e+19, "conduction_bottom_at": "zone-boundary point k = (0, 1, 0)", "distance_to_the_next_conduction_band_eV": 0.18, "hole_mass_mₑ": 0.55, "hole_masses_by_direction_mₑ": {"along c": 0.27, "along a": 1.0, "along b": 1.2}, "hole_density_of_states_mass_mₑ": 0.71, "effective_density_of_valence_states_at_300_K_per_cm3": 1.5e+19, "valence_top_at": "Γ", "distance_to_the_next_valence_band_eV": 0.01}, "structure": {"cell": {"a": 4.232, "b": 14.117, "c": 11.276}, "sites": [["Ca", "4c", 0, 0.2402, 0.25], ["Y", "4a", 0, 0, 0], ["Cu", "4c", 0, 0.5264, 0.25], ["Te", "4c", 0, 0.9127, 0.25], ["Te", "8f", 0, 0.3555, 0.5709]], "relaxed_in": "r²SCAN+rVV10", "starting_structure": "a calculated one from the Alexandria database"}, "ground_state": {"method": "r²SCAN+rVV10", "program": "dft", "energy_above_hull_meV_per_atom": 16, "magnetic_order": "none"}, "run_times": {"this_property": ["r²SCAN+rVV10 single point with band energies, 6 runs (12 atoms, 80 k-points): from 9 s (bands at 42 k-points) to 31 s (bands at 320 k-points) on 16 vCPUs (AMD EPYC), summing to 1.8 min.", "BoltzTraP2, band interpolation and Boltzmann transport (12 atoms, 6 bands, 580 irreducible k-points): 14 s on 4 vCPUs (AMD EPYC).", "Together these used 29 vCPU-minutes."]}}